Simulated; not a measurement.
{"material": "amorphous SiO₂/largely crystalline HfO₂ with an oxide layer of 75% C and 25% Ag", "family": "dipole layers between amorphous silica and largely crystalline hafnia", "design": {"dopant": "C", "codopant": "Ag", "share": 25}, "added_cations_1e14_per_cm2": {"Ag": 1.81, "C": 5.44}, "method": "Learned potentials made this structure. NEP89 quenched the two films, and PET-MAD relaxed them, and then, with every mass set to 25 u, melted the middle of the stack at 5000 K, held it at 3200 K for 4.5 ps, cooled it to 1400 K in 9 ps and then to 100 K, and relaxed it. r²SCAN at 500 eV (PAW, Γ point, dipole correction) then relaxed it for up to 12 steps, towards 0.12 eV/Å. Atoms tagged 0 stayed where the potentials put them, and those tagged 2 moved as one body. The undoped stacks' and crystalline oxides' values were calculated beforehand in the DFT code, with the same PAW files. A threshold shift is the vacuum step of a blank, which is the same stack with a layer of HfO₂, less this stack's. In trials with C alone, no chain of bonds joined the silica to the hafnia in 12 of 16 cells. The shift of such a cell is that of two separate faces with the oxide between them, and not of a bonded gate stack. About half of the carbon was free CO₂.", "check_against_measurements": "This method missed its check: for six elements, differences between mean shifts were 0.32 V off, where 0.25 was allowed and predicting no change gives 0.44. That supports a large change's direction, and not its size. The other quantities are unchecked. No measured shift was compared for Ag. No measured shift was compared for C.", "limits": "There is no silicon channel, gate metal or fixed charge, and the layer was put at the interface by hand. The potentials have no explicit long-range electrostatics. PET-MAD's energies favour large dipoles more than r²SCAN's do, so it probably exaggerates differences between layers. The slab's free faces can set its gap. The melt's height is fixed by an assumed volume for each oxide, which the added thickness mostly repeats.", "note": "This is one small glass. Its step scatters from glass to glass by 0.6 to 1.2 V, depending on the layer, so only the mean of many is a prediction. A state's shares are as the DFT code divides it among the atoms, and another division would give other shares.", "zero_of_the_shifts": "The blank only adds HfO₂ to HfO₂, which should shift nothing, yet its vacuum step lies 0.26 ± 0.05 V from that of the stack with no layer, for an unknown cause. So the zero of these shifts is unsure by about that much, and those from the blank were mostly more negative than the measured ones.", "threshold_shift_of_all_cells_V": {"mean": -0.97, "standard_error": 0.121, "cells": 117, "mean_from_the_stack_with_no_layer": -0.696}, "r2SCAN": {"vacuum_step_hafnia_less_silica_eV": -1.639, "slab_gap_eV": 3.296, "highest_filled_state_shares": {"O": 0.46, "Si": 0.0, "Hf": 0.05, "C": 0.0, "Ag": 0.49}, "lowest_empty_state_shares": {"O": 0.39, "Si": 0.0, "Hf": 0.61, "C": 0.0, "Ag": 0.0}, "threshold_shift_V": 1.092, "largest_force_left_eV_per_angstrom": 0.855, "dopants": {"Ag": {"effective_coordination_number": 2.68, "oxygen_bond_angstrom": 2.256, "share_of_its_oxygens_on_Si": 0.0, "share_of_its_oxygens_on_Hf": 1.0}, "C": {"effective_coordination_number": 2.31, "oxygen_bond_angstrom": 1.203, "share_of_its_oxygens_on_Si": 0.0, "share_of_its_oxygens_on_Hf": 0.43}}, "Si_O_Si_bridges": 47, "oxygens_on_one_Si": 2, "O_O_bonds": 0}, "structure_from_the_learned_potentials": {"cell_angstrom": [10.5, 10.5, 30.0], "elements": "O O Si Si O O O O O Si O O O Si Si Si O O Si O Si O O Si O Si O Si O O O O O O O Si Si O Si O Si Si Si O O O Si Si O Si O O O O Si O O Si O O O O O O Si O O O O O Si O Hf O O O O Hf Hf Hf O O O O O Hf O Hf O Hf O O O O Hf Hf O O Hf O O O Hf Hf Hf O O O O Hf O O Hf O O Hf Hf O O O O O O O O Hf O Hf O O O O Hf O O O Hf Hf O Hf O O Hf O O O C O C C O C O C O O Ag O O C O O Ag O O", "tags": "010111000101001111101011001110110110000000100001010000011011101101010011221212221111212121112222121211121222112221121122122111121112122122211212111111111111111111111", "positions_angstrom": [[4.548, 9.423, 6.3], [9.807, 3.39, 9.429], [1.286, 8.733, 8.909], [0.621, 2.479, 9.806], [3.992, 2.314, 13.723], [3.839, 0.276, 10.332], [8.358, 1.677, 8.47], [8.595, 7.397, 7.764], [8.01, 4.345, 7.576], [4.074, 6.64, 10.247], [7.079, 8.586, 5.811], [0.637, 1.44, 11.074], [4.397, 6.359, 8.687], [4.321, 5.8, 7.191], [6.262, 8.674, 13.206], [3.779, 9.615, 11.479], [8.951, 8.661, 10.131], [7.811, 5.19, 12.125], [9.238, 5.824, 11.568], [0.946, 1.65, 8.452], [9.364, 7.381, 9.183], [2.76, 8.645, 8.222], [6.004, 1.432, 9.717], [4.087, 3.407, 12.533], [8.089, 6.135, 5.584], [7.242, 4.876, 6.231], [7.584, 9.155, 12.382], [4.399, 1.702, 9.813], [4.995, 9.487, 12.543], [6.336, 0.711, 5.328], [3.834, 8.184, 10.696], [2.642, 4.197, 12.551], [6.229, 2.314, 7.368], [6.133, 7.03, 13.124], [0.21, 5.1, 11.745], [0.662, 1.818, 6.842], [0.393, 9.435, 6.235], [3.767, 2.085, 8.302], [6.037, 2.273, 5.77], [2.039, 2.406, 6.266], [8.977, 3.139, 8.039], [6.831, 1.205, 8.368], [0.996, 10.413, 11.546], [0.237, 0.528, 5.936], [6.647, 10.227, 7.747], [4.456, 2.57, 5.629], [3.451, 2.866, 6.885], [9.017, 8.754, 11.773], [1.895, 8.942, 5.793], [1.762, 4.755, 11.296], [9.952, 2.892, 6.757], [6.951, 3.549, 5.259], [3.434, 4.455, 7.167], [9.718, 8.455, 5.641], [8.378, 7.651, 6.176], [4.246, 2.788, 11.018], [1.717, 3.605, 10.154], [3.227, 8.516, 6.648], [10.158, 9.819, 12.246], [2.664, 5.951, 10.68], [2.41, 10.074, 12.321], [3.613, 6.975, 6.32], [5.348, 4.412, 12.87], [5.435, 6.024, 10.889], [6.135, 9.835, 6.25], [8.936, 6.048, 9.987], [0.512, 7.299, 9.086], [9.425, 7.27, 12.292], [0.296, 9.447, 7.848], [5.799, 5.492, 6.625], [6.218, 5.652, 12.26], [1.282, 9.563, 10.224], [1.526, 0.148, 23.212], [5.361, 8.902, 22.732], [9.672, 4.698, 17.583], [0.157, 0.152, 24.684], [9.807, 6.821, 20.479], [9.363, 1.898, 24.312], [1.525, 7.148, 23.21], [9.363, 8.897, 24.314], [3.335, 3.519, 21.163], [4.005, 10.344, 15.708], [8.026, 2.223, 19.014], [5.032, 9.055, 18.799], [5.406, 7.151, 24.691], [5.492, 9.265, 16.533], [8.218, 0.148, 24.74], [3.272, 5.34, 20.416], [2.638, 1.898, 22.928], [8.43, 5.358, 20.757], [5.95, 0.943, 20.315], [4.225, 4.184, 18.56], [0.158, 7.151, 24.685], [8.217, 3.649, 24.739], [4.11, 8.897, 24.316], [6.774, 7.148, 23.217], [6.417, 7.524, 17.16], [0.11, 5.404, 22.727], [0.339, 9.678, 17.864], [7.886, 1.899, 22.928], [3.634, 2.926, 16.814], [8.53, 0.224, 21.03], [6.378, 7.349, 19.136], [1.525, 3.648, 23.211], [3.534, 8.735, 20.086], [8.217, 7.148, 24.741], [5.406, 0.15, 24.689], [7.886, 5.399, 22.928], [9.218, 0.109, 18.047], [4.211, 1.682, 20.835], [7.888, 8.898, 22.928], [5.406, 3.65, 24.691], [4.11, 5.398, 24.317], [9.771, 3.847, 20.64], [3.124, 0.043, 20.928], [4.111, 1.897, 24.317], [3.241, 1.523, 15.361], [0.135, 9.158, 19.868], [0.111, 8.903, 22.728], [5.36, 5.403, 22.733], [1.842, 5.391, 19.128], [0.157, 3.65, 24.683], [2.965, 3.649, 24.739], [2.251, 8.606, 18.65], [1.376, 0.991, 14.604], [8.644, 2.284, 20.854], [4.615, 6.81, 20.04], [6.775, 0.147, 23.217], [3.676, 2.025, 18.832], [7.182, 3.651, 21.207], [7.406, 5.602, 19.101], [2.966, 0.148, 24.739], [0.874, 7.106, 19.273], [0.11, 1.903, 22.726], [2.639, 8.899, 22.924], [1.569, 0.627, 16.767], [9.362, 5.398, 24.313], [6.774, 3.649, 23.217], [5.359, 1.904, 22.733], [7.351, 0.324, 18.842], [2.211, 7.178, 21.006], [2.965, 7.148, 24.738], [8.989, 8.762, 20.911], [2.638, 5.399, 22.926], [7.331, 7.189, 21.189], [7.743, 8.838, 19.334], [9.906, 3.674, 17.086], [9.642, 2.978, 13.545], [0.618, 5.674, 15.269], [3.836, 3.051, 18.085], [6.461, 0.315, 17.125], [3.337, 7.33, 14.948], [10.148, 2.685, 16.544], [0.956, 0.329, 15.621], [7.7, 1.872, 12.929], [2.851, 7.198, 13.914], [6.452, 3.648, 18.485], [3.819, 7.465, 16.001], [0.015, 7.718, 17.544], [8.671, 2.422, 13.235], [0.116, 9.91, 15.635], [6.343, 9.016, 14.758], [8.527, 7.382, 16.747], [1.59, 5.181, 15.661], [10.135, 6.154, 14.89]]}, "structure_after_r2SCAN": {"cell_angstrom": [10.5, 10.5, 30.0], "elements": "O O Si Si O O O O O Si O O O Si Si Si O O Si O Si O O Si O Si O Si O O O O O O O Si Si O Si O Si Si Si O O O Si Si O Si O O O O Si O O Si O O O O O O Si O O O O O Si O Hf O O O O Hf Hf Hf O O O O O Hf O Hf O Hf O O O O Hf Hf O O Hf O O O Hf Hf Hf O O O O Hf O O Hf O O Hf Hf O O O O O O O O Hf O Hf O O O O Hf O O O Hf Hf O Hf O O Hf O O O C O C C O C O C O O Ag O O C O O Ag O O", "tags": "010111000101001111101011001110110110000000100001010000011011101101010011221212221111212121112222121211121222112221121122122111121112122122211212111111111111111111111", "positions_angstrom": [[4.548, 9.423, 6.3], [9.804, 3.396, 9.426], [1.286, 8.733, 8.909], [0.628, 2.502, 9.794], [4.086, 2.362, 13.648], [3.814, 0.341, 10.34], [8.358, 1.677, 8.47], [8.595, 7.397, 7.764], [8.01, 4.345, 7.576], [4.074, 6.683, 10.236], [7.079, 8.586, 5.811], [0.667, 1.478, 11.068], [4.397, 6.359, 8.687], [4.321, 5.8, 7.191], [6.273, 8.747, 13.15], [3.766, 9.65, 11.446], [8.954, 8.673, 10.101], [7.817, 5.26, 12.132], [9.254, 5.857, 11.572], [0.946, 1.65, 8.452], [9.368, 7.382, 9.176], [2.76, 8.645, 8.222], [6.01, 1.43, 9.718], [4.128, 3.469, 12.477], [8.089, 6.135, 5.584], [7.242, 4.876, 6.231], [7.597, 9.187, 12.321], [4.413, 1.74, 9.802], [4.999, 9.52, 12.48], [6.336, 0.711, 5.328], [3.811, 8.23, 10.649], [2.663, 4.215, 12.524], [6.229, 2.314, 7.368], [6.155, 7.102, 13.136], [0.22, 5.113, 11.778], [0.662, 1.818, 6.842], [0.393, 9.435, 6.235], [3.767, 2.085, 8.302], [6.037, 2.273, 5.77], [2.039, 2.406, 6.266], [8.977, 3.139, 8.039], [6.831, 1.205, 8.368], [1.002, 10.448, 11.53], [0.237, 0.528, 5.936], [6.647, 10.227, 7.747], [4.456, 2.57, 5.629], [3.451, 2.866, 6.885], [9.035, 8.79, 11.734], [1.895, 8.942, 5.793], [1.771, 4.783, 11.284], [9.952, 2.892, 6.757], [6.951, 3.549, 5.259], [3.434, 4.455, 7.167], [9.718, 8.455, 5.641], [8.378, 7.651, 6.176], [4.288, 2.88, 10.957], [1.71, 3.648, 10.13], [3.227, 8.516, 6.648], [10.153, 9.866, 12.209], [2.673, 5.985, 10.681], [2.406, 10.08, 12.305], [3.613, 6.975, 6.32], [5.356, 4.496, 12.844], [5.455, 6.127, 10.889], [6.135, 9.835, 6.25], [8.951, 6.055, 9.991], [0.512, 7.299, 9.086], [9.471, 7.315, 12.265], [0.296, 9.447, 7.848], [5.799, 5.492, 6.625], [6.234, 5.736, 12.254], [1.279, 9.586, 10.21], [1.886, 0.32, 22.954], [5.721, 9.075, 22.474], [9.943, 5.388, 17.823], [0.517, 0.324, 24.426], [9.898, 7.063, 20.18], [9.723, 2.07, 24.054], [1.885, 7.321, 22.952], [9.723, 9.069, 24.056], [2.992, 3.74, 20.927], [3.851, 10.425, 15.609], [8.136, 2.352, 18.789], [5.055, 9.261, 18.668], [5.766, 7.324, 24.433], [5.388, 9.415, 16.396], [8.578, 0.32, 24.482], [3.232, 5.553, 20.117], [2.998, 2.07, 22.67], [8.582, 5.529, 20.434], [5.7, 1.462, 19.732], [4.274, 4.217, 18.54], [0.518, 7.323, 24.427], [8.577, 3.821, 24.481], [4.47, 9.069, 24.058], [7.134, 7.321, 22.959], [6.294, 7.634, 16.979], [0.47, 5.576, 22.469], [0.248, 9.995, 17.554], [8.246, 2.071, 22.67], [3.673, 3.114, 16.688], [8.253, 0.388, 20.815], [6.379, 7.496, 18.942], [1.885, 3.821, 22.953], [3.53, 8.926, 19.91], [8.577, 7.32, 24.483], [5.766, 0.322, 24.431], [8.246, 5.572, 22.67], [9.08, 0.291, 17.695], [4.059, 1.96, 20.617], [8.248, 9.07, 22.67], [5.766, 3.822, 24.433], [4.47, 5.57, 24.059], [9.937, 4.036, 20.274], [3.079, 0.251, 20.757], [4.471, 2.069, 24.06], [3.24, 1.664, 15.264], [0.094, 9.465, 19.547], [0.471, 9.075, 22.47], [5.72, 5.575, 22.475], [1.964, 5.721, 18.694], [0.517, 3.822, 24.425], [3.325, 3.821, 24.481], [2.283, 8.866, 18.445], [1.386, 1.316, 14.324], [8.858, 2.447, 20.557], [4.638, 6.991, 19.866], [7.135, 0.32, 22.959], [3.257, 2.225, 18.668], [7.441, 3.807, 20.943], [7.421, 5.76, 18.865], [3.326, 0.32, 24.481], [0.901, 7.374, 18.893], [0.47, 2.075, 22.468], [2.999, 9.071, 22.666], [1.46, 0.97, 16.496], [9.722, 5.57, 24.055], [7.134, 3.821, 22.959], [5.719, 2.076, 22.475], [7.232, 0.537, 18.62], [2.226, 7.356, 20.732], [3.325, 7.32, 24.48], [8.991, 8.953, 20.585], [2.998, 5.571, 22.668], [7.475, 7.359, 20.918], [7.718, 9.034, 19.058], [10.239, 4.307, 17.466], [9.14, 2.831, 14.014], [0.2, 5.63, 14.915], [3.719, 3.186, 17.973], [6.359, 0.489, 16.891], [3.244, 7.465, 14.598], [10.514, 3.264, 17.047], [0.889, 0.67, 15.313], [7.303, 1.838, 12.973], [2.763, 7.323, 13.559], [6.527, 3.774, 18.193], [3.724, 7.598, 15.653], [0.02, 8.04, 17.197], [8.221, 2.332, 13.492], [0.037, 10.267, 15.299], [6.343, 9.172, 14.681], [8.436, 7.753, 16.511], [1.304, 5.356, 15.136], [9.585, 5.89, 14.733]]}, "run_times": ["melt and quench of 2 cells with the learned potential PET-MAD, 64 runs (165 atoms): 2,186 to 5,695 s each on 4 vCPUs (AMD EPYC, Intel Xeon).", "r²SCAN relaxation, 126 runs (165 atoms): 220 to 1,682 s each on 16 vCPUs (AMD EPYC, Intel Xeon).", "HSE06 single point, 4 runs (165 atoms): 579 to 944 s each on 16 vCPUs (AMD EPYC, Intel Xeon)."]}